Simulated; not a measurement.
{"formula": "Ni5Zn2AlB2", "space_group": "P4/mbm", "property": "plasma frequency and Fermi velocity", "method": {"name": "r²SCAN", "program": "The DFT code and BoltzTraP2 26.3.1", "known_error": "In our tests on 28 metals, its plasma frequencies missed the measured ones by 13% in the median and were mostly too high, most of all in the magnets Fe and FeSn, at 1.7 and 2.6 times the measured."}, "notes": ["BoltzTraP2 interpolated the bands from 672 irreducible k-points. The sums over the Fermi surface are at 300 K, without spin–orbit coupling. The plasma frequency is Drude's, unscreened. All electrons are taken to have one mean free path λ, which isn't calculated. Correlations that make electrons heavier are left out."], "values": {"plasma_frequency_eV": 3.91, "rms_fermi_velocity_1e5_m_per_s": 3.56, "resistivity_times_mean_free_path_1e-16_ohm_m2": 12.9, "lowest_plasma_frequency_eV": 3.0, "highest_plasma_frequency_eV": 5.29, "resistivity_times_mean_free_path_along_best_axis_1e-16_ohm_m2": 7.77, "resistivity_times_mean_free_path_along_worst_axis_1e-16_ohm_m2": 19.2}, "structure": {"cell": {"a": 8.636, "c": 2.794}, "sites": [["Ni", "2c", 0, 0.5, 0.5], ["Ni", "8j", 0.0666, 0.2217, 0.5], ["Zn", "4g", 0.1794, 0.6794, 0], ["Al", "2a", 0, 0, 0], ["B", "4g", 0.3771, 0.8771, 0]], "relaxed_in": "r²SCAN", "starting_structure": "a calculated one from the Alexandria database"}, "ground_state": {"method": "r²SCAN", "program": "dft", "energy_above_hull_meV_per_atom": 72, "magnetic_order": "none"}, "notes_on_the_results": {"notes": ["The plasma frequency is 3.00 eV in the ab plane and 5.29 along c, with a root mean square of 3.91. On their own k-mesh, these sums have 0.48 states per eV and atom at the Fermi level.", "The resistivity times λ is 19.2 × 10⁻¹⁶ Ω m² in the ab plane and 7.77 along c, with a harmonic mean of 12.9."]}, "run_times": {"this_property": ["r²SCAN single point with band energies, 7 runs (20 atoms, 224 k-points): from 19 s (bands at 54 k-points) to 70 s (bands at 672 k-points) on 16 vCPUs (Intel Xeon), summing to 5.5 min.", "BoltzTraP2, band interpolation and Boltzmann transport, 4 runs (20 atoms, 10 bands): from 4 s (54 irreducible k-points) to 6 s (672 irreducible k-points) on 4 vCPUs (Intel Xeon), summing to 18 s.", "Together these used 89 vCPU-minutes."]}}